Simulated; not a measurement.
{"formula": "Ba5YTe6", "space_group": "C2/m", "property": "electric field gradients and quadrupole couplings", "method": {"name": "r²SCAN+rVV10", "program": "dft", "known_error": "In our tests on 74 crystals, 83 quadrupole couplings of various elements lay typically 10% from the measured ones, and within 25% four times in five, though small ones can be far off."}, "notes": ["The gradients are for atoms at rest. Vzz is the tensor's principal value of largest size. A coupling is the size of eQVzz/h, for the isotope's tabulated quadrupole moment Q (Stone, IAEA, INDC(NDS)-0833, 2021). A site's number counts its element's sites in the structure's order.", "Spin–orbit coupling is left out, which can move the gradients at and beside Te. In our tests it moved some heavy elements' by next to nothing, and Bi's in Bi₂Se₃ by over half."], "caution": "Some of these results are doubtful; see the notes after them.", "structure": {"cell": {"a": 8.393, "b": 14.511, "c": 8.362, "beta": 109.58}, "sites": [["Ba", "2a", 0, 0, 0], ["Ba", "4g", 0, 0.3269, 0], ["Ba", "4h", 0, 0.1649, 0.5], ["Y", "2d", 0, 0.5, 0.5], ["Te", "4i", 0.2719, 0, 0.739], ["Te", "8j", 0.2324, 0.3449, 0.7336]], "relaxed_in": "r²SCAN+rVV10", "starting_structure": "a calculated one from the Alexandria database"}, "values": {"sites": {"Ba1": {"Vzz_1e21_V_per_m2": 7.11, "asymmetry": 0.53, "Vzz_axis": "towards a neighbouring Te", "isotope": "137Ba", "quadrupole_coupling_size_MHz": 40.5, "highest_NQR_line_MHz": 21.2}, "Ba2": {"Vzz_1e21_V_per_m2": -3.58, "asymmetry": 0.19, "Vzz_axis": "towards a neighbouring Te", "isotope": "137Ba", "quadrupole_coupling_size_MHz": 20.4, "highest_NQR_line_MHz": 10.3}, "Ba3": {"Vzz_1e21_V_per_m2": 1.78, "asymmetry": 0.19, "Vzz_axis": "at 57° to its shortest bond (to Te)", "isotope": "137Ba", "quadrupole_coupling_size_MHz": 10.2, "highest_NQR_line_MHz": 5.11}, "Y": {"Vzz_1e21_V_per_m2": 0.21, "asymmetry": 0.99}, "Te1": {"Vzz_1e21_V_per_m2": 8.63, "asymmetry": 0.33}, "Te2": {"Vzz_1e21_V_per_m2": 8.28, "asymmetry": 0.19}}}, "ground_state": {"method": "r²SCAN+rVV10", "program": "dft", "energy_above_hull_meV_per_atom": 31, "magnetic_order": "none"}, "notes_on_the_results": {"notes": ["At Y, Te1 and Te2, a coarser mesh of k-points may change the gradient by up to a quarter, or by 0.04 × 10²¹ V/m² where it is small.", "Where the asymmetry is near 1, Vzz's sign and axis say little.", "The remaining notes are on the crystal's structure and ground state.", "The ground state's Fermi level lies about 0.5 eV above a gap of about 1.7 eV, with 1 electron between them for every 12 atoms."]}, "run_times": {"this_property": ["r²SCAN+rVV10 single point with electric field gradients, 2 runs (12 atoms): 18 s (192 k-points) and 39 s (480 k-points) on 16 vCPUs (AMD EPYC)."]}}